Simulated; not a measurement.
{"formula": "Ni3Al7", "space_group": "Im-3m", "property": "surface energy and work function", "of": {"face": "(1 0 0)", "terminations": ["2 Al, with NiAl4 at 0.76 Å beneath it as cut", "NiAl4, with Ni4Al4 at 1.31 Å beneath it as cut"]}, "method": {"name": "r²SCAN on a slab", "program": "dft", "known_error": "In our r²SCAN tests, work functions were 0.2 eV too low on average and up to 0.7 (37 faces of 16 crystals), and five elements' mean surface energies within 21% of measurement; compounds' are untested."}, "notes": ["The slab has no spin, so any moment that Ni would take up at the face is left out.", "The surface stress is rough: in our test on one face of a metal, it went from 0.8 to 1.9 N/m with the mesh and the thickness.", "The cut breaks 17.4 Ni–Al (2.43 to 2.45 Å) and 11.6 Al–Al (2.60 to 2.94 Å) bonds per nm², for the two new faces together.", "The slab's two sides differ, so its energy and stress are their means, and any pair of numbers is in the order of the terminations.", "The slab is bare and stoichiometric. A learned potential (PET-OMat) chose its cut and starting positions, from which r²SCAN relaxed it, with its middle held. A reconstruction may have been missed, and no other thickness was tried."], "caution": "Some of these results are doubtful; see the notes after them.", "values": {"mean_surface_energy_J_per_m2": 1.77, "work_function_eV": [4.17, 4.07], "mean_tensile_surface_stress_averaged_over_directions_N_per_m": 1.4, "outer_atoms_move_out_from_slab_middle_A": [{"Al": -0.22}, {"Ni": -0.18, "Al": -0.09}]}, "structure": {"cell": {"a": 8.31}, "sites": [["Ni", "12e", 0.3488, 0, 0], ["Al", "12d", 0.25, 0, 0.5], ["Al", "16f", 0.1598, 0.1598, 0.1598]], "relaxed_in": "r²SCAN", "starting_structure": "a calculated one from the Alexandria database", "slab": {"atoms": 60, "thickness_A": 12.5, "surface_cell": {"a": 8.31, "b": 8.31, "gamma": 90.0}}}, "ground_state": {"method": "r²SCAN", "program": "dft", "energy_above_hull_meV_per_atom": 34, "magnetic_order": "none"}, "notes_on_the_results": {"notes": ["Relaxing forms new Ni–Al bonds of 2.40 Å in place of severed ones.", "It moves Al atoms by up to 1.9 Å, so the values are of a face that has rearranged, and may no longer end as it was cut.", "Another cut of this face gives 1.71 J/m²."]}, "run_times": {"this_property": ["The learned potential PET-OMat, first guess at the structure, which DFT may not use (20 atoms): 8 s on 4 vCPUs (Intel Xeon).", "The learned potential PET-OMat, screening and relaxations of candidate slabs, 4 runs: from 66 s (at most 112 atoms, 1 face) to 4.5 min (at most 112 atoms, 6 faces) on 16 vCPUs, summing to 9.3 min.", "r²SCAN relaxation in a fixed cell, 5 runs (cell with vacuum): from 34 s (100 atoms, 16 k-points, 5 steps) to 2.5 min (60 atoms, 25 k-points, 7 steps) on 16 vCPUs, summing to 6.8 min.", "r²SCAN single point, 2 runs: 53 s (20 atoms, 784 k-points) and 2.2 min (100 atoms, 25 k-points, cell with vacuum) on 4 vCPUs.", "r²SCAN single point, 7 runs: from 17 s (20 atoms, 700 k-points) to 2.1 min (60 atoms, 49 k-points, cell with vacuum) on 16 vCPUs, summing to 6.7 min.", "Together these used 6.3 vCPU-hours.", "These runs were for 5 cuts of its faces together."]}}